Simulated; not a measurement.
{"formula": "WCl6", "space_group": "P-3m1", "property": "spin–orbit splittings at the band edges", "method": {"name": "r²SCAN with spin–orbit coupling", "program": "dft", "known_error": "In our tests on 11 semiconductors with no atom heavier than tellurium, r²SCAN's split-off energies were typically 5% under the measured ones (in Carrier and Wei, arXiv:cond-mat/0403409), while its gaps are usually too narrow, and its spin splittings have had only one test against measurement (Sakano et al., arXiv:1205.3005)."}, "notes": ["The bands, and so the gap, were made self-consistent with spin–orbit coupling, with no atom moved.", "The crystal has an inversion, which with time reversal keeps every level twofold, so no band's spins are split."], "caution": "The crystal's structure or ground state is in some doubt; see the notes after the results.", "values": {"r²SCAN_gap_without_the_coupling_eV": 1.67, "r²SCAN_gap_with_the_coupling_eV": 1.61, "valence_top_at": "Γ", "conduction_bottom_at": "Γ", "valence_spin_splitting_meV": 0, "valence_spin_splitting_coefficient_α_eV_Å": 0, "conduction_spin_splitting_meV": 0, "conduction_spin_splitting_coefficient_α_eV_Å": 0}, "structure": {"cell": {"a": 10.423, "c": 5.618}, "sites": [["W", "1a", 0, 0, 0], ["W", "2d", "1/3", "2/3", 0.4877], ["Cl", "6i", 0.1037, 0.8963, 0.2353], ["Cl", "6i", 0.2297, 0.7703, 0.7234], ["Cl", "6i", 0.437, 0.563, 0.2521]], "relaxed_in": "r²SCAN+rVV10", "starting_structure": "a calculated one from the Materials Project"}, "ground_state": {"method": "r²SCAN+rVV10", "program": "dft", "energy_above_hull_meV_per_atom": 0, "magnetic_order": "none"}, "notes_on_the_results": {"notes": ["Without the coupling, neither edge is a threefold level that lies clear of the other bands, so no split-off energy is given.", "The remaining notes are on the crystal's structure and ground state.", "In our tests on crystals of molecules, so narrow a gap in r²SCAN+rVV10 was typically 25 to 40% narrower than HSE06's."]}, "run_times": {"this_property": ["r²SCAN single point, 2 runs (21 atoms): 10 s (36 k-points) and 15 s (84 k-points) on 4 vCPUs (AMD EPYC).", "r²SCAN single point with band energies (21 atoms, 36 k-points, bands at 33 k-points): 7 s on 16 vCPUs (AMD EPYC).", "r²SCAN single point with band energies (21 atoms, 36 k-points, bands at 4 k-points): 12 s on 4 vCPUs (AMD EPYC).", "r²SCAN+SOC single point with band energies (21 atoms, 36 k-points, with a search for the band edges): 2.6 min on 16 vCPUs (AMD EPYC).", "Together these used 45 vCPU-minutes."]}}